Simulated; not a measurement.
{"material": "A free film of wurtzite (P6₃mc) AlN with (11-20) faces, 10 layers of cations thick, at its crystal's own lattice, with 1 × (HF taken up) on each face of the cell", "series": ["A free film of wurtzite (P6₃mc) AlN with (11-20) faces, 10 layers of cations thick, at its crystal's own lattice, with both faces ended alike. What changes is the ending.", "A free film of a compound in the phase wurtzite (P6₃mc) with (11-20) faces, 10 layers of cations thick, at its crystal's own lattice, with 1 × (HF taken up) on each face of the cell. What changes is the compound.", "A free film of wurtzite (P6₃mc) AlN with (11-20) faces, 10 layers of cations thick, at its crystal's own lattice, with n × (HF taken up) on each face of the cell. What changes is the number n."], "method": "Plane-wave PAW DFT in VASP 6.6.1, with static nuclei and a 600 eV cutoff, on a neutral periodic film of Al20N20F2H2 with 14 Å of vacuum and a dipole correction. It was cut from the crystal's r²SCAN+rVV10 structure (indexed on a cell of 3.102, 3.102 and 4.970 Å at 90.0°, 90.0° and 120.0°), with a face of 4.970 × 5.372 Å at 90.0°. Energies are on a 2×3 k-mesh that is shifted off Γ. Levels are on a 4×4 one with Γ, which can miss a band's edge, and so are HSE06's energies, as differences from r²SCAN+rVV10's. One-shot HSE06 is HSE06's energy and levels on r²SCAN+rVV10's orbitals, without self-consistency. There is no vibrational energy, substrate or electrode. The learned potential PET-MAD, with an electrostatic term of ours, relaxed 580 arrangements of a face on 2 cuts of the crystal, with the inside held, and then 49 whole films. It also relaxed 1 start made from the forms that like films take at another thickness or strain, in a smaller cell or in a like compound. With steps from PET-MAD, r²SCAN+rVV10 relaxed 3 structures, and this is the lowest that keeps the phase. The others ended +0.05 and +0.11 eV from it. No larger cell was searched, and no other phase unless this film or a like one fell into it. Every atom was free, with no symmetry. The other functionals' values are single points on that structure and on its crystal's. By our own marks, a film keeps its phase if at most a twentieth of its middle layers' bonds break, as few are new, and as vectors they lie within 0.28 Å of the crystal's on average. A bond that moves by over 1.2 Å counts as broken.", "known_errors": ["We have no measured energy for this sort of ending.", "The crystals' ionisation energies in HSE06, one-shot or self-consistent, against 9 from photoemission on oxides and GaN: 7% off on average (our mark is 10%), and 3 are too large in size; the changes between them are 71% off (mark 50%), and 24 of 27 go the right way. This missed our marks.", "A search with twice the effort, from another seed, found a lower form, by over 0.02 J/m², in 3 of 34 films with an ending or moved ions that keep their phase. The largest gain was 0.09 J/m², or 8% of their mean surface energy.", "The records give the forms so found, but a film with no such start may have missed as much.", "With hydrogen on the faces, the levels depend on which of several nearly tied arrangements is lowest. In 33 of our first 94 watered films with several forms, those within 0.1 eV of each other differed by over 0.5 eV in the vacuum's step, and by up to 1.9 eV, or 30% of an ionisation energy.", "In PBEsol, Quantum ESPRESSO's energies for each area differ from VASP's by 1.1% on average, in 82 of our bare films.", "On average over the 39 of our bare AlN films that had both, one-shot HSE06 differs from self-consistent HSE06 by 0.2% in the energy for each area, +0.12 eV (+1.9%) in the ionisation energy and +0.01 eV (+0.3%) in the gap."], "thickness_at_the_crystal's_density_nm": 1.55, "r²SCAN+rVV10_phase": "Of the 48 bonds that its middle has as cut, it has broken 0, and it has made 0 new. As vectors they lie 0.02 Å from the crystal's. The coordination there is 4.0. So it keeps its phase.", "energies": {"about": "The film's energy over that of its crystal and the gases, for the area of its two faces, so it's their mean. The cell takes up 2 HF, as free molecules at 0 K.", "surface_energy_J_per_m2": {"r²SCAN+rVV10": 0.792, "r²SCAN": 0.638, "PBEsol": 0.676, "LDA": 0.64, "one-shot HSE06": 0.662, "spread_as_percent_of_the_main_value": 19}, "the_compound's_usual_phase": "wurtzite (P6₃mc)", "the_film's_energy_over_that_phase's_crystal_and_the_gases_meV_per_cation": {"r²SCAN+rVV10": 132.0, "r²SCAN": 106.4, "PBEsol": 112.7, "LDA": 106.7, "one-shot HSE06": 110.3}, "coverage": "3.75 × (HF taken up) per nm²", "energy_of_the_change_from_the_bare_film_eV": {"for": "each (HF taken up)", "r²SCAN+rVV10": -3.251, "r²SCAN": -3.173, "PBEsol": -2.946, "LDA": -3.233, "one-shot HSE06": -2.985, "methods_agree_on_the_sign": "yes"}}, "r²SCAN+rVV10_stress": {"about": "The film's stress beyond its crystal's, as the mean of its two faces. It's positive where a face would shrink, and x is along the cell's first axis.", "surface_stress_N_per_m": {"xx": -0.8, "yy": -1.48, "xy": -0.01}}, "r²SCAN+rVV10_polarisation": {"cations'_mean_shift_against_the_anions_along_x_y_and_the_normal_A": {"in_the_crystal": [0.588, 0.0, 0.0], "in_the_film's_middle": [0.588, 0.0, 0.0]}, "about_that_shift": "The film's is the crystal's, plus the mean change in each middle cation's offset from the centre of the 5 anions that are its nearest in the unstrained crystal.", "that_shift_in_the_middle_along_the_crystal's_as_percent_of_it": 100}, "levels_eV": {"the_top's_vacuum_over_the_bottom's": {"r²SCAN+rVV10": 0.01, "r²SCAN": 0.01, "PBEsol": 0.01, "LDA": 0.01}, "about_the_edges": "Against the vacuum beside each face. The film's own edges are its last filled and first empty levels, wherever in the film they lie. The crystal's edges are those of the bulk, placed by the mean potential at the middle layers' cations, so they leave out surface states and confinement.", "the_film's_own_edges": {"r²SCAN+rVV10": {"top": {"ionisation_energy": 6.87, "electron_affinity": 3.27}, "bottom": {"ionisation_energy": 6.86, "electron_affinity": 3.26}, "gap": 3.6}, "one-shot HSE06": {"top": {"ionisation_energy": 7.47, "electron_affinity": 3.08}, "bottom": {"ionisation_energy": 7.46, "electron_affinity": 3.06}, "gap": 4.4}}, "the_crystal's_edges": {"r²SCAN+rVV10": {"top": {"ionisation_energy": 7.32, "electron_affinity": 2.4}, "bottom": {"ionisation_energy": 7.31, "electron_affinity": 2.39}, "gap": 4.92}, "one-shot HSE06": {"top": {"ionisation_energy": 7.88, "electron_affinity": 2.28}, "bottom": {"ionisation_energy": 7.87, "electron_affinity": 2.27}, "gap": 5.6}}, "change_in_the_crystal's_ionisation_energy_from_the_bare_film_as_the_faces'_mean": {"r²SCAN+rVV10": 1.09, "one-shot HSE06": 1.09, "methods_agree_on_the_sign": "yes"}}, "r²SCAN+rVV10_structure": {"about": "Coordinations are Hoppe's effective ones, with their weighted bond lengths. An anion's charge is Bader's, with its hydrogens'. A face's anions are those down to 1.2 Å under its outer layer of cations.", "space_group_within_0.05_A": "P2_1", "its_cut_leaves_two_like_faces": true, "the_crystal": {"coordination": 4.0, "bond_A": 1.888, "bader_charge_e": 2.41, "anions": ["2 N on 4 cations at 1.89 Å, -2.41 e"]}, "layers_of_cations_from_the_top": {"coordination": [3.4, 4.0, 4.0, 4.0, 4.0, 4.0, 4.0, 4.0, 4.0, 3.4], "bond_A": [1.806, 1.88, 1.891, 1.888, 1.888, 1.888, 1.887, 1.891, 1.88, 1.806], "bader_charge_e": [2.4, 2.42, 2.41, 2.42, 2.42, 2.42, 2.42, 2.41, 2.42, 2.4]}, "spacings_between_them_A": [1.457, 1.569, 1.547, 1.552, 1.55, 1.552, 1.547, 1.569, 1.457], "their_changes_from_the_crystal's_percent": [-6.0, 1.2, -0.3, 0.1, 0.0, 0.1, -0.3, 1.2, -6.0], "each_face's_anions_and_any_foreign_ones_inside": {"top": ["1 F on 1 cation at 1.68 Å, -0.87 e", "1 N on 3 cations at 1.80 Å, -2.31 e", "1 NH on 3 cations at 1.89 Å, -1.61 e"], "bottom": ["1 F on 1 cation at 1.68 Å, -0.87 e", "1 N on 3 cations at 1.80 Å, -2.31 e", "1 NH on 3 cations at 1.89 Å, -1.61 e"]}, "cell_A": [[4.97, 0.0, 0.0], [0.0, 5.372, 0.0], [0.0, 0.0, 30.7]], "fractional_positions": {"F": "0.8726 0.6782 0.7722; 0.3701 0.8242 0.2278", "H": "0.4558 0.7474 0.7540; 0.9549 0.7550 0.2459", "Al": "0.9911 0.8319 0.7286; 0.5241 0.1422 0.7209; 0.9962 0.3284 0.6781; 0.5038 0.6577 0.6765; 0.9984 0.8320 0.6268; 0.5018 0.1643 0.6255; 0.5004 0.6668 0.5758; 0.9998 0.3336 0.5757; 0.9999 0.8344 0.5253; 0.5004 0.1675 0.5251; 0.0003 0.3351 0.4748; 0.4998 0.6682 0.4746; 0.4994 0.1690 0.4242; 0.0001 0.8358 0.4241; 0.0012 0.3383 0.3744; 0.4978 0.6706 0.3731; 0.0030 0.8448 0.3235; 0.4954 0.1743 0.3218; 0.0231 0.3602 0.2790; 0.4900 0.6706 0.2713", "N": "0.3725 0.8295 0.7271; 0.8771 0.1521 0.7248; 0.3783 0.3293 0.6769; 0.8816 0.6611 0.6769; 0.3818 0.8313 0.6269; 0.8822 0.1660 0.6257; 0.3816 0.3337 0.5757; 0.8819 0.6671 0.5757; 0.3819 0.8342 0.5254; 0.8818 0.1677 0.5250; 0.3817 0.3349 0.4749; 0.8817 0.6684 0.4745; 0.3816 0.8355 0.4242; 0.8813 0.1689 0.4242; 0.3816 0.3366 0.3742; 0.8813 0.6713 0.3730; 0.3808 0.8415 0.3230; 0.8775 0.1732 0.3230; 0.3762 0.3504 0.2751; 0.8714 0.6729 0.2728"}}, "run_times": ["a crystal's r²SCAN+rVV10 relaxation in VASP, with steps from PET-MAD (4 atoms): 162 s on 8 vCPUs (AMD EPYC).", "a search of the faces with the learned potential PET-MAD, 6 runs (40 to 44 atoms): 87 to 362 s each on 16 vCPUs (AMD EPYC, Intel Xeon).", "a film's r²SCAN+rVV10 relaxation in VASP, with steps from PET-MAD, 4 runs (40 to 44 atoms): 479 to 631 s each on 16 vCPUs (AMD EPYC, Intel Xeon).", "relaxations with the learned potential PET-MAD, 3 runs (44 atoms): 22 to 29 s each on 8 vCPUs (AMD EPYC, Intel Xeon).", "a film's single points in VASP, in r²SCAN+rVV10, r²SCAN, PBEsol and the LDA, with Bader's charges by critic2, 2 runs (40 to 44 atoms): 481 to 729 s each on 16 vCPUs (AMD EPYC).", "a film's one-shot HSE06 single point in VASP, after one in r²SCAN+rVV10, 2 runs (40 to 44 atoms): 586 to 622 s each on 16 vCPUs (AMD EPYC).", "a crystal's single points in VASP, in r²SCAN+rVV10, r²SCAN, PBEsol and the LDA, with Bader's charges by critic2, 2 runs (4 atoms): 127 to 229 s each on 8 vCPUs (AMD EPYC, Intel Xeon).", "a crystal's one-shot HSE06 single point in VASP, after one in r²SCAN+rVV10, 2 runs (4 atoms): 73 to 125 s each on 8 vCPUs (AMD EPYC, Intel Xeon).", "a molecule's r²SCAN+rVV10 relaxation in VASP, and its single points in the other functionals (2 atoms): 496 s on 16 vCPUs (AMD EPYC)."]}